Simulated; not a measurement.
{"formula": "AgPbSbS3", "space_group": "P2_1/c", "property": "effective masses", "method": {"name": "r²SCAN without spin–orbit coupling or phonons, as the bare bands' conductivity masses, averaged over each edge's carriers at 300 K", "program": "The DFT code and BoltzTraP2 26.3.1", "known_error": "Without spin–orbit coupling, masses in compounds of Tl, Pb, Bi, Po or At can be far off, and in our tests on two lead chalcogenides were about four times the measured ones or more."}, "notes": ["A carrier's mass is the harmonic mean over directions.", "The distance to the next band is the least at one k-point, among the states within 0.1 eV of the edge.", "Spin–orbit coupling on its heavy atoms can change the masses markedly.", "Coordinates of k are in the reciprocal axes of the conventional cell.", "The remaining notes are on the crystal's structure and ground state.", "r²SCAN puts Cu's and Ag's filled d levels too high, so such a compound's gap is typically 0.6 to 1.1 eV too narrow, and can close.", "With spin–orbit coupling a gap in r²SCAN is usually too narrow, so it needn't be nearer the real one than the gap without."], "caution": "The crystal's structure or ground state is in some doubt; see the notes after the results.", "structure": {"cell": {"a": 6.054, "b": 12.872, "c": 7.619, "beta": 91.17}, "sites": [["Ag", "4e", 0.2177, 0.2375, 0.3808], ["Pb", "4e", 0.2614, 0.5845, 0.353], ["Sb", "4e", 0.2655, 0.5899, 0.8622], ["S", "4e", 0.1304, 0.1272, 0.6427], ["S", "4e", 0.266, 0.057, 0.1496], ["S", "4e", 0.3543, 0.7203, 0.6381]], "relaxed_in": "r²SCAN", "starting_structure": "a measured one from the Crystallography Open Database"}, "values": {"electron_mass_mₑ": 0.67, "electron_masses_by_direction_mₑ": {"at 18° from a": 0.48, "along b": 0.55, "at 18° from the normal to the ab plane": 1.7}, "electron_density_of_states_mass_mₑ": 0.81, "effective_density_of_conduction_states_at_300_K_per_cm3": 1.8e+19, "conduction_bottom_at": "zone-boundary point k = (0.5, 0, 0)", "distance_to_the_next_conduction_band_eV": 0.17, "hole_mass_mₑ": 1.4, "hole_masses_by_direction_mₑ": {"at 15° from a": 0.62, "at 15° from the normal to the ab plane": 3.4, "along b": 4.0}, "hole_density_of_states_mass_mₑ": 2.7, "effective_density_of_valence_states_at_300_K_per_cm3": 1.1e+20, "valence_top_at": "near k = (0.46, 0.03, −0.17)", "distance_to_the_next_valence_band_eV": 0.0}, "ground_state": {"method": "r²SCAN", "program": "dft", "energy_above_hull_meV_per_atom": 6, "magnetic_order": "none"}, "notes_on_the_results": {"notes": ["The remaining notes are on the crystal's structure and ground state.", "Learned potentials relaxed some other structures of this formula and put them higher, and DFT didn't calculate them, so one may still be lower.", "The ground state's band edges weren't searched for again with spin–orbit coupling, so its gap with that may be too wide."]}, "run_times": {"this_property": ["r²SCAN single point with band energies, 6 runs (24 atoms, 18 k-points): from 19 s (bands at 38 k-points) to 60 s (bands at 320 k-points) on 16 vCPUs (AMD EPYC), summing to 4.5 min.", "r²SCAN single point with band energies (24 atoms, 18 k-points, bands at 1 k-point): 18 s on 4 vCPUs (AMD EPYC).", "BoltzTraP2, band interpolation and Boltzmann transport (24 atoms, 10 bands, 739 irreducible k-points): 19 s on 4 vCPUs (AMD EPYC).", "Together these used 75 vCPU-minutes."]}}